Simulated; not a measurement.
{"film": "amorphous Ga–Zn oxide (Ga:Zn = 1:5)", "defect": "one added H", "method": "Plane-wave PAW DFT in VASP 6.6.1, with the potentials In_d, Ga_d_GW, Zn, O and H, at 450 eV, in a periodic amorphous cell of about 72 metal atoms, made self-consistent at the one k-point (¼, ¼, ¼). Each run begins with a rough one in PBEsol, which in a charged cell gives a BRMIX warning, as it starts from neutral atoms. Every run is a single point at a structure that r²SCAN relaxed in our DFT code, in a cell that a learned potential had quenched. A defect's structure is a minimum from a search about one site. It needn't be the lowest there, nor its charge the stable one. The cell has one defect for about 100 O, and a uniform background cancels any charge. Its O are matched to the perfect film's by the least movement, which also names any vacant site, and a distance from the defect is from the nearest of that site and its H. r²SCAN and LAK are meta-GGAs, and HSE06 is a screened hybrid. A shift is a core electron's binding energy, as XPS sees it, less its element's mean in the perfect cell. An initial-state shift has no hole, and is that of the depth of r²SCAN's 1s level, for the metals too. A shift with the hole comes from the cost in total energy of taking an electron from one atom's O 1s, In 3d, Ga 2p or Zn 2p shell and out of the cell, while the valence electrons relax, without spin, and the atoms and the other core electrons are held. That cost less the 1s level's depth is set against its mean over eight O, or two atoms of that metal, drawn at random from the perfect cell, and the difference is added to the initial-state shift. A defect's cell is aligned with the perfect one on the levels of the half of the atoms that lie furthest from the defect. The atoms described are any hydroxyl's O, the nearest metal to any H on metal and, where electrons are trapped, the nearby metal or pair of metals whose spheres gain most s electrons in r²SCAN. Beside an H, those must also match the metals that hold the electrons in our DFT code. If that leaves no O or no metal, the most changed one is added, which is that within 4 Å whose 1s level the defect moves most, up or down. In, Ga and Zn count as bonded to O within 2.65, 2.35 and 2.5 Å, and to H within 2.45, 2.2 and 2.25, and H to O within 1.3. Sites with no such form, which can be most of them, give no value. Two sites that lead to one form count once, and a quantity is over those that have it in all its methods.", "film's_making": "The film is modelled by 7 cubic, periodic and stoichiometric cells of 150 atoms, with no surface and no hydrogen of their own. A learned potential cooled each from a melt, at 30 K/ps from 1,900 to 700 K, at no pressure. Most compositions were cooled more slowly, but those like this one then tend to crystallise. 1 more of this film's cells was dropped for beginning to crystallise. r²SCAN relaxed the cells to zero pressure, though a cube keeps a shear stress of about 1 GPa, and aged them: it put a vacancy (neutral, and +2) or a proton at each O, or a hydride beside each metal atom, relaxed, undid that and relaxed again, and kept any form that was over 0.04 eV lower with no O–O or metal–metal bond. A wider search can still find lower ones. A sputtered or ALD film isn't made so, and its structure may differ.", "known_errors": "An initial-state shift can have the wrong sign beside a defect: in our first 450 or so defects, r²SCAN's hole added 0.4 to 1.0 eV at a hydroxyl, and took 0.3 to 1.0 eV from a metal with trapped electrons, 0.2 ± 0.1 from a hydride's metal and 0.1 ± 0.2 from an O beside a vacancy. Beside a charged defect that was alone, with no free carriers, the shifts would be roughly 0.2 eV higher for each positive charge and lower for each negative one, which can be 100% of them, and that isn't added. The few drawn atoms leave the zero of the shifts with a hole unsure by about 0.04 eV, or 8% of a shift of 0.5 eV. In five defects' cells, a cutoff of 600 eV or four k-points moved r²SCAN's shifts by at most 0.01 eV, or 2% of their mean size. Between gases, such shifts were within about 5% of those of PySCF with all electrons, though each metal had only two or three gases. No larger cell was tried, and no second code has repeated a film.", "lab_check": "Against hydroxyls' measured O 1s shifts in eight crystalline hydroxides and oxyhydroxides, r²SCAN's were 14% (0.16 eV) off on average, mostly too small, which passes our bar of 25%. LAK's and HSE06's were 12% off. In amorphous InGaZnO₄, ZnGa₂O₄ and ZnAl₂O₄, seven separations of O 1s from a metal's line, less the same in that metal's own oxide, were 92% (0.23 eV) off in r²SCAN, which misses that bar, though the sources themselves scatter by 0.1 to 0.3 eV. The shifts of metal–metal bonds in GaSe and InSe had the right sign and were 33% too small, but are too few for a test. No shift at a vacancy or a hydride was checked.", "summary_of": "XPS shifts", "density_g/cm³": 5.27, "cells": 7, "the Ga 2p shift of a metal with a share of the trapped electrons at charge −1 (with two electrons trapped on metals), with the hole, in eV": {"values": 11, "how_many_of_those_are_of_a_form_that": {"leaves a lasting rearrangement of the film": 8, "lies over another that a wider search found at its site": 2, "is of a sort that in HSE06 is almost never as stable as charge +1, except in Ga-rich films with no In": 11, "is shallow in r²SCAN, and may ionise in a larger cell": 1}, "mean": {"r²SCAN": -0.52, "LAK": -0.55, "HSE06": -0.58}, "standard_deviation": {"r²SCAN": 0.27, "LAK": 0.28, "HSE06": 0.29}, "most": {"r²SCAN": -0.2, "LAK": -0.21}}, "the Ga 2p shift of the most changed metal within 4 Å at charge +1, with the hole, in eV": {"values": 6, "how_many_of_those_are_of_a_form_that": {"leaves a lasting rearrangement of the film": 2, "lies over another that a wider search found at its site": 1}, "mean": {"r²SCAN": 0.32, "LAK": 0.35, "HSE06": 0.33}, "standard_deviation": {"r²SCAN": 0.34, "LAK": 0.35, "HSE06": 0.36}, "least": {"r²SCAN": -0.18, "LAK": -0.19, "HSE06": -0.19}, "most": {"r²SCAN": 0.66, "LAK": 0.66, "HSE06": 0.68}}, "the O 1s shift of a hydroxyl's O at charge +1, with the hole, in eV": {"values": 28, "how_many_of_those_are_of_a_form_that": {"leaves a lasting rearrangement of the film": 10, "lies over another that a wider search found at its site": 2}, "mean": {"r²SCAN": 1.48, "LAK": 1.61, "HSE06": 1.51}, "standard_deviation": {"r²SCAN": 0.42, "HSE06": 0.44}, "least": {"r²SCAN": 0.54, "LAK": 0.62, "HSE06": 0.5}, "most": {"r²SCAN": 2.24, "LAK": 2.4, "HSE06": 2.33}, "mean_by_the_atom's_neighbours,_or_for_a_hydroxyl's_H_by_its_O's": {"GaZn2 (5 values)": {"r²SCAN": 1.99, "LAK": 2.14, "HSE06": 2.06}, "Zn3 (19 values)": {"r²SCAN": 1.41, "LAK": 1.54, "HSE06": 1.44}}}, "the O 1s shift of a hydroxyl's O at charge −1 (with two electrons trapped on metals), with the hole, in eV": {"values": 30, "how_many_of_those_are_of_a_form_that": {"leaves a lasting rearrangement of the film": 21, "is of a sort that in HSE06 is almost never as stable as charge +1, except in Ga-rich films with no In": 30, "lies over another that a wider search found at its site": 6, "is shallow in r²SCAN, and may ionise in a larger cell": 14}, "mean": {"r²SCAN": 1.11, "LAK": 1.22, "HSE06": 1.11}, "standard_deviation": {"HSE06": 0.45}, "most": {"r²SCAN": 1.95, "LAK": 2.09, "HSE06": 2.02}, "mean_by_the_atom's_neighbours,_or_for_a_hydroxyl's_H_by_its_O's": {"GaZn (5 values)": {"r²SCAN": 1.07, "LAK": 1.21}, "GaZn2 (3 values)": {"r²SCAN": 1.44, "LAK": 1.56, "HSE06": 1.46}, "Zn3 (20 values)": {"r²SCAN": 1.12, "LAK": 1.23, "HSE06": 1.12}}}, "the O 1s shift of the most changed O within 4 Å at charge −1, with the hole, in eV": {"values": 27, "how_many_of_those_are_of_a_form_that": {"leaves a lasting rearrangement of the film": 10, "is of a sort that usually isn't the lowest at this charge": 27}, "mean": {"r²SCAN": -0.32, "LAK": -0.34, "HSE06": -0.35}, "standard_deviation": {"r²SCAN": 0.47, "LAK": 0.48, "HSE06": 0.5}, "least": {"r²SCAN": -1.03, "LAK": -1.03, "HSE06": -1.08}, "most": {"r²SCAN": 0.73, "LAK": 0.72, "HSE06": 0.79}, "mean_by_the_atom's_neighbours,_or_for_a_hydroxyl's_H_by_its_O's": {"GaZn3 (7 values)": {"r²SCAN": 0.12, "LAK": 0.11, "HSE06": 0.12}, "Zn3 (6 values)": {"r²SCAN": -0.78, "LAK": -0.79, "HSE06": -0.84}, "Zn4 (9 values)": {"r²SCAN": -0.46, "LAK": -0.49, "HSE06": -0.5}}}, "the Zn 2p shift of a metal with a share of the trapped electrons at charge −1 (with two electrons trapped on metals), with the hole, in eV": {"values": 42, "how_many_of_those_are_of_a_form_that": {"leaves a lasting rearrangement of the film": 29, "is of a sort that in HSE06 is almost never as stable as charge +1, except in Ga-rich films with no In": 42, "lies over another that a wider search found at its site": 9, "is shallow in r²SCAN, and may ionise in a larger cell": 23}, "mean": {"r²SCAN": -0.13, "LAK": -0.16, "HSE06": -0.23}, "standard_deviation": {"r²SCAN": 0.32, "LAK": 0.33, "HSE06": 0.35}, "least": {"r²SCAN": -0.86, "LAK": -0.9, "HSE06": -1.08}, "most": {"r²SCAN": 0.62, "LAK": 0.64, "HSE06": 0.61}, "mean_by_the_atom's_neighbours,_or_for_a_hydroxyl's_H_by_its_O's": {"2 O (9 values)": {"r²SCAN": 0.05, "LAK": 0.03, "HSE06": -0.04}, "3 O (33 values)": {"r²SCAN": -0.18, "HSE06": -0.28}}}, "the Zn 2p shift of the most changed metal within 4 Å at charge +1, with the hole, in eV": {"values": 22, "how_many_of_those_are_of_a_form_that": {"leaves a lasting rearrangement of the film": 8, "lies over another that a wider search found at its site": 1}, "mean": {"r²SCAN": 0.19, "LAK": 0.2, "HSE06": 0.19}, "standard_deviation": {"r²SCAN": 0.37, "LAK": 0.38, "HSE06": 0.4}, "least": {"r²SCAN": -0.48, "LAK": -0.42, "HSE06": -0.5}, "most": {"r²SCAN": 0.86, "LAK": 0.89, "HSE06": 0.93}}, "the Zn 2p shift of the nearest metal to an H on metal at charge −1, with the hole, in eV": {"values": 26, "how_many_of_those_are_of_a_form_that": {"leaves a lasting rearrangement of the film": 9, "is of a sort that usually isn't the lowest at this charge": 26}, "mean": {"r²SCAN": 0.03, "LAK": 0.01, "HSE06": -0.01}, "standard_deviation": {"r²SCAN": 0.25, "LAK": 0.26, "HSE06": 0.26}, "least": {"r²SCAN": -0.49, "LAK": -0.46, "HSE06": -0.52}, "most": {"r²SCAN": 0.48, "LAK": 0.49, "HSE06": 0.45}, "mean_by_the_atom's_neighbours,_or_for_a_hydroxyl's_H_by_its_O's": {"3 O and 1 H (23 values)": {"r²SCAN": 0.08, "LAK": 0.05, "HSE06": 0.04}, "4 O and 1 H (3 values)": {"r²SCAN": -0.33, "LAK": -0.35, "HSE06": -0.38}}}, "the change from the perfect film in the mean initial-state shift of the O other than a hydroxyl's within 4 Å of the defect at charge +1, in eV": {"values": 28, "how_many_of_those_are_of_a_form_that": {"leaves a lasting rearrangement of the film": 10, "lies over another that a wider search found at its site": 2}, "mean": {"r²SCAN": 0.08}, "standard_deviation": {"r²SCAN": 0.08}, "least": {"r²SCAN": -0.1}, "most": {"r²SCAN": 0.21}}, "the change from the perfect film in the mean initial-state shift of the O other than a hydroxyl's within 4 Å of the defect at charge −1 (with two electrons trapped on metals), in eV": {"values": 30, "how_many_of_those_are_of_a_form_that": {"leaves a lasting rearrangement of the film": 21, "is of a sort that in HSE06 is almost never as stable as charge +1, except in Ga-rich films with no In": 30, "lies over another that a wider search found at its site": 6, "is shallow in r²SCAN, and may ionise in a larger cell": 14}, "mean": {"r²SCAN": -0.04}, "standard_deviation": {"r²SCAN": 0.1}, "most": {"r²SCAN": 0.16}}, "the change from the perfect film in the mean initial-state shift of the O within 4 Å of the defect at charge −1, in eV": {"values": 27, "how_many_of_those_are_of_a_form_that": {"leaves a lasting rearrangement of the film": 10, "is of a sort that usually isn't the lowest at this charge": 27}, "mean": {"r²SCAN": -0.12}, "standard_deviation": {"r²SCAN": 0.09}, "least": {"r²SCAN": -0.3}, "most": {"r²SCAN": 0.09}}, "the change from the perfect film in the number of the cell's O other than a hydroxyl's with an initial-state shift of over +0.8 eV at charge +1": {"values": 28, "how_many_of_those_are_of_a_form_that": {"leaves a lasting rearrangement of the film": 10, "lies over another that a wider search found at its site": 2}, "mean": {"r²SCAN": 0.21}, "standard_deviation": {"r²SCAN": 0.42}, "least": {"r²SCAN": 0.0}, "most": {"r²SCAN": 1.0}}, "the change from the perfect film in the number of the cell's O other than a hydroxyl's with an initial-state shift of over +0.8 eV at charge −1 (with two electrons trapped on metals)": {"values": 30, "how_many_of_those_are_of_a_form_that": {"leaves a lasting rearrangement of the film": 21, "is of a sort that in HSE06 is almost never as stable as charge +1, except in Ga-rich films with no In": 30, "lies over another that a wider search found at its site": 6, "is shallow in r²SCAN, and may ionise in a larger cell": 14}, "mean": {"r²SCAN": -0.2}, "standard_deviation": {"r²SCAN": 0.85}, "least": {"r²SCAN": -2.0}, "most": {"r²SCAN": 1.0}}, "the change from the perfect film in the number of the cell's O with an initial-state shift of over +0.8 eV at charge −1": {"values": 27, "how_many_of_those_are_of_a_form_that": {"leaves a lasting rearrangement of the film": 10, "is of a sort that usually isn't the lowest at this charge": 27}, "mean": {"r²SCAN": -0.15}, "least": {"r²SCAN": -1.0}, "most": {"r²SCAN": 1.0}}}